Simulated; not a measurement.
{"formula": "V2Ni8Ge", "space_group": "C2/m", "property": "relaxed structure and formation energy", "method": {"name": "r²SCAN", "program": "dft", "known_error": "On alloys and other crystals with few anions or none in our tests, it missed measured formation enthalpies by 0.05 eV per atom and volumes by 1.5% on average. Its competing phases and elements may have used any of our builds. Put on one zero, their energies agreed within 0.13 meV per atom in nine of ten, but about one magnetic run in fifty ended in another state."}, "notes": ["A learned potential took the relaxation's first steps, and DFT finished it. No distortion of lower symmetry was looked for, except any that an order of spins or orbitals brings, so the crystal may be unstable against one.", "The hull is built from a list of measured and predicted phases of these elements, in the same method. Most of those were relaxed by a learned potential and then loosely by DFT, which in a few left the potential's cell as it was.", "In our tests the cohesive energies of 22 transition metals missed by 0.4 eV per atom on average, and a compound carries its elements' errors in proportion.", "The states at the Fermi level are averaged over about 0.1 eV.", "A label such as Ni1 counts that element's sites, in the structure's order.", "The formation energy is relative to bcc V, ferromagnetic fcc Ni and diamond Ge.", "Our list of phases has no other structure of this formula, so none was compared."], "values": {"formation_energy_eV_per_atom": -0.165, "energy_above_hull_meV_per_atom": 74, "cohesive_energy_eV_per_atom": 4.75, "band_gap_eV": 0.0, "states_at_fermi_level_per_eV_per_atom": 0.79, "unenhanced_sommerfeld_coefficient_mJ_per_K2_per_mol_of_atoms": 1.85, "density_g_per_cm3": 8.76, "volume_Å3_per_atom": 11.09, "magnetic_order": "none", "dimensions_of_bonding": 3, "is_polar": false, "nearest_neighbours_Å": {"V–Ni": 2.4, "Ni–Ni": 2.45, "Ni–Ge": 2.48}, "neighbours": {"V": "10 Ni at 2.40 to 2.60 Å and 2 V at 2.74 Å [cuboctahedron]", "Ni1": "3 V (2 at 2.45 and 1 at 2.60 Å), 8 Ni at 2.49 to 2.56 Å and 1 Ge at 2.51 Å [cuboctahedron]", "Ni2": "3 V at 2.43 Å, 8 Ni (1 at 2.45, 5 at 2.50 and 2 at 2.51 Å) and 1 Ge at 2.48 Å [cuboctahedron]", "Ni3": "7 Ni at 2.45 to 2.58 Å, 3 V (2 at 2.45 and 1 at 2.52 Å) and 2 Ge at 2.56 Å [cuboctahedron]", "Ni4": "1 V at 2.40 Å, 9 Ni at 2.49 to 2.58 Å and 2 Ge at 2.51 Å [cuboctahedron]", "Ge": "12 Ni (2 at 2.48, 6 at 2.51 and 4 at 2.56 Å) [cuboctahedron]"}, "shortest_distances_of_other_pairs_Å": {"V–Ge": 3.54, "Ge–Ge": 3.55}, "lowest_mixture_of_other_formulas": [{"formula": "VNi3", "space_group": "I4/mmm", "share_of_atoms": 0.654, "formation_energy_eV_per_atom": -0.223, "structure_is_from": "the Materials Project"}, {"formula": "Ni3Ge", "space_group": "Pm-3m", "share_of_atoms": 0.291, "formation_energy_eV_per_atom": -0.244, "structure_is_from": "the Materials Project"}, {"formula": "VNiGe", "space_group": "Pnma", "share_of_atoms": 0.054, "formation_energy_eV_per_atom": -0.398, "structure_is_from": "the Materials Project"}], "energy_above_that_mixture_meV_per_atom": 74}, "structure": {"cell": {"a": 12.686, "b": 3.547, "c": 5.651, "beta": 106.32}, "sites": [["V", "4i", 0.2798, 0, 0.3459], ["Ni", "4i", 0.0935, 0, 0.455], ["Ni", "4i", 0.1808, 0, 0.9104], ["Ni", "4i", 0.3559, 0, 0.8077], ["Ni", "4i", 0.4571, 0, 0.2721], ["Ge", "2a", 0, 0, 0]], "relaxed_in": "r²SCAN", "before_relaxation": {"source": "a calculated one from the Alexandria database", "space_group": "C2/m", "cell": {"a": 12.855, "b": 3.582, "c": 5.709, "beta": 106.08}, "sites": [["V", "4i", 0.2793, 0, 0.3468], ["Ni", "4i", 0.0936, 0, 0.4552], ["Ni", "4i", 0.181, 0, 0.9102], ["Ni", "4i", 0.356, 0, 0.8076], ["Ni", "4i", 0.4569, 0, 0.2724], ["Ge", "2a", 0, 0, 0]]}}, "notes_on_the_results": {"notes": ["No lower state came from starting with parallel or opposed spins. The first, coarse run had moments, which died in the relaxation."]}, "run_times": {"relaxation_and_ground_state": ["The learned potential PET-OMat, first guess at the structure, which DFT may not use (11 atoms): 10 s on 4 vCPUs (AMD EPYC).", "r²SCAN single point, 4 runs (11 atoms): from 17 s to 22 s (both of those: 432 k-points, light settings) on 4 vCPUs (Intel Xeon), summing to 78 s.", "r²SCAN single point, 10 runs: from 6 s (11 atoms, 480 k-points, light settings) to 86 s (22 atoms, 240 k-points, spin-polarised, light settings) on 16 vCPUs, summing to 4.2 min.", "r²SCAN relaxation, 2 runs (11 atoms, 336 k-points, spin-polarised, 6 steps): 23 to 26 s each on 16 vCPUs (AMD EPYC).", "r²SCAN single point with band energies (11 atoms, 392 k-points, bands at 482 k-points): 14 s on 16 vCPUs (AMD EPYC).", "Together these used 89 vCPU-minutes."]}}